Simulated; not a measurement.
{"formula": "KIn2WF8", "space_group": "C2/m", "property": "relaxed structure and formation energy", "method": {"name": "r²SCAN+U (U = 3 eV on W)", "program": "dft", "known_error": "On oxides and halides with a U in our tests, it missed measured formation enthalpies by 0.03 eV per atom and volumes by 1% on average. Its competing phases and elements may have used any of our builds. Put on one zero, their energies agreed within 0.13 meV per atom in nine of ten, but about one magnetic run in fifty ended in another state."}, "notes": ["DFT took every step of the relaxation. No distortion of lower symmetry was looked for, except any that an order of spins or orbitals brings, so the crystal may be unstable against one.", "The values with spin–orbit coupling rest on a further run, with no atom moved and the spins started along c. All the others leave it out.", "The hull is built from a list of measured and predicted phases of these elements, in the same method. Most of those were relaxed by a learned potential and then loosely by DFT, which in a few left the potential's cell as it was.", "The energies of the metals with a U, and of O₂, F₂ and Cl₂, each have a shift that is fitted to measured formation enthalpies.", "In our tests on fluorides of Cr and Co, the method favoured the metal's higher valence by about 0.2 eV per metal atom, which bears on the energy above the hull.", "A label such as F1 counts that element's sites, in the structure's order.", "The formation energy is relative to bcc K, tetragonal In, W's fitted energy and F₂'s fitted energy.", "Our list of phases has no other structure of this formula, so none was compared.", "Its gap is called direct or indirect in the zone of the magnetic cell, which is twice as large as the crystal's primitive cell and folds its bands.", "The formation energy isn't corrected for spin–orbit coupling.", "The gap in r²SCAN+U may be too narrow, but a U on Mo or W can also open a gap in a crystal that is really a metal.", "The magnetic orders were compared without spin–orbit coupling, which is strong on W, and can change which is lowest.", "r²SCAN+U can choose the wrong magnetic order, or give one to a crystal that really has none."], "caution": "Some of these results are doubtful; see the notes after them.", "values": {"formation_energy_eV_per_atom": -2.539, "energy_above_hull_meV_per_atom": 175, "band_gap_eV": 0.6, "gap_is_direct": false, "least_direct_gap_eV": 0.69, "density_g_per_cm3": 4.82, "volume_Å3_per_atom": 17.35, "magnetic_order": "antiferromagnetic", "kind_of_order_is_decided_in_this_method": false, "net_moment_μB_per_formula_unit": 0.0, "band_gap_with_spin_orbit_eV": 0.61, "dimensions_of_bonding": 3, "is_polar": false, "nearest_neighbours_Å": {"W–F": 1.95, "In–F": 2.21, "K–F": 2.64}, "neighbours": {"K": "8 F (2 at 2.64, 2 at 2.65 and 4 at 2.81 Å)", "In": "5 F (2 at 2.21, 1 at 2.23 and 2 at 2.68 Å) [distorted InF₃ trigonal pyramid]", "W": "6 F (4 at 1.95 and 2 at 2.05 Å) [WF₆ octahedron]", "F1": "2 In at 2.21 Å (111° apart) and 1 K at 2.64 Å", "F2": "1 W at 2.05 Å, 1 In at 2.23 Å (W–F–In 135°) and 1 K at 2.65 Å", "F3": "1 W at 1.95 Å, 1 In at 2.68 Å and 1 K at 2.81 Å"}, "shortest_distances_of_other_pairs_Å": {"In–In": 3.21, "K–W": 3.43, "In–W": 3.95}, "lowest_mixture_of_other_formulas": [{"formula": "KIn2F7", "space_group": "Immm", "share_of_atoms": 0.5, "formation_energy_eV_per_atom": -2.916, "structure_is_from": "the Materials Project"}, {"formula": "InF3", "space_group": "R-3c", "share_of_atoms": 0.267, "formation_energy_eV_per_atom": -2.82, "structure_is_from": "the Materials Project"}, {"formula": "K2WF7", "space_group": "P2_1/c", "share_of_atoms": 0.167, "formation_energy_eV_per_atom": -3.019, "structure_is_by_analogy": true}, {"formula": "W", "share_of_atoms": 0.067}], "energy_above_that_mixture_meV_per_atom": 175, "lower_form_from_a_second_start": {"space_group": "P-1", "cell": {"a": 5.663, "b": 6.513, "c": 7.548, "alpha": 110.91, "beta": 108.47, "gamma": 90.03}, "sites": [["K", "1a", 0, 0, 0], ["In", "2i", 0.2625, 0.8255, 0.5092], ["W", "1e", 0.5, 0.5, 0], ["F", "2i", 0.1973, 0.612, 0.9166], ["F", "2i", 0.3055, 0.2152, 0.8999], ["F", "2i", 0.34, 0.013, 0.3292], ["F", "2i", 0.4713, 0.5436, 0.2571]]}}, "structure": {"cell": {"a": 7.874, "b": 7.783, "c": 6.857, "beta": 97.63}, "sites": [["K", "2a", 0, 0, 0], ["In", "4i", 0.4874, 0, 0.7317], ["W", "2c", 0, 0, 0.5], ["F", "4g", 0, 0.3397, 0], ["F", "4i", 0.2034, 0, 0.721], ["F", "8j", 0.1065, 0.1747, 0.3531]], "relaxed_in": "r²SCAN+U (U = 3 eV on W)", "before_relaxation": {"source": "a calculated one from the Alexandria database", "space_group": "P-1", "cell": {"a": 5.156, "b": 5.951, "c": 7.005, "alpha": 92.83, "beta": 90.51, "gamma": 90.8}, "sites": [["K", "1a", 0, 0, 0], ["In", "2i", 0.493, 0.4865, 0.7328], ["W", "1b", 0, 0, 0.5], ["F", "2i", 0.1023, 0.747, 0.6612], ["F", "2i", 0.1475, 0.235, 0.7057], ["F", "2i", 0.3197, 0.9791, 0.3454], ["F", "2i", 0.3997, 0.6933, 0.9999]]}}, "notes_on_the_results": {"notes": ["A second start reached a lower form with another magnetic state, so the kind of order isn't decided.", "The crystal's relaxation began in space group P-1 with 12 atoms in the primitive cell, and ended within 0.03 Å of the higher symmetry of space group C2/m.", "Through its 5 F, In shares an edge with 1 In, and corners with 3 W. Through its 6 F, W shares corners with 6 In. That count leaves out K.", "Started from a learned potential's guess instead, DFT relaxes the crystal into another form, with space group P-1 and 20.39 Å³ per atom, which is 5 meV per atom lower, and which the energy above the hull doesn't count. That form is ferromagnetic, with moments of up to 0.44 μB within atomic spheres.", "Neighbours in that form: K has 6 F (2 at 2.59, 2 at 2.67 and 2 at 2.71 Å) [KF₆ octahedron, angles 72 to 108°]. In has 3 F (1 at 2.24, 1 at 2.26 and 1 at 2.71 Å, the nearest two 74° apart) [InF₃, with angles of 74, 75 and 82°; 1 more F at 3.07 Å]. W has 6 F (2 at 1.87 and 4 at 1.92 Å) [WF₆ octahedron]. F1 and F2 have 1 W at 1.87 to 1.92 Å and 1 K at 2.67 to 2.71 Å. F3 has 2 In at 2.24 and 2.26 Å (106° apart) and 1 K at 2.59 Å. F4 has 1 W at 1.92 Å and 1 In at 2.71 Å (W–F–In 137°). The shortest In–In distance is 3.59 Å.", "The other values and the later notes are of the crystal, and not of that form.", "The lowest calculated mixture of competing phases rests on the fitted energy of W, with which that metal's compounds are usually off by 0.1 eV for each of its atoms, and seldom by over 0.3. Alloys and other metal-rich compounds of W are left out in r²SCAN+U, and one of them might lower the mixture.", "Occupations of the d shells' natural orbitals, out of 1 for each spin, with U = 3 eV on W: W, majority 0.98 × 2, 0.30, 0.25, 0.20 and minority 0.27, 0.24, 0.17, 0.13 × 2.", "The electrons with a U may settle in several states, and this is the lowest that a search found in this cell."]}, "run_times": {"relaxation_and_ground_state": ["The learned potential PET-MAD, first guess at the structure, which DFT may not use (12 atoms): 17 s on 4 vCPUs (Intel Xeon).", "r²SCAN+U single point, 13 runs (12 atoms): from 15 s (36 k-points, spin-polarised, light settings) to 44 s (48 k-points, spin-polarised, light settings) on 4 vCPUs (Intel Xeon), summing to 6.6 min.", "r²SCAN+U single point, 25 runs: from 7 s (12 atoms, 144 k-points, light settings) to 78 s (24 atoms, 100 k-points, spin-polarised) on 16 vCPUs, summing to 9.2 min.", "r²SCAN+U search for the lowest filling of the orbitals, 4 runs (spin-polarised, light settings): from 18 s to 1.9 min (both of those: 12 atoms, 12 k-points) on 4 vCPUs (Intel Xeon), summing to 4.4 min.", "r²SCAN+U relaxation, 11 runs (spin-polarised): from 12 s (12 atoms, 36 k-points, 2 steps) to 2.1 min (12 atoms, 40 k-points, 40 steps) on 16 vCPUs (Intel Xeon), summing to 11 min.", "r²SCAN+U single point with band energies, 4 runs (24 atoms, spin-polarised): from 29 s (36 k-points, bands at 15 k-points) to 1.9 min (100 k-points, bands at 198 k-points) on 16 vCPUs (Intel Xeon), summing to 4.7 min.", "r²SCAN+U+SOC single point with band energies (24 atoms, 36 k-points, bands at 15 k-points): 48 s on 16 vCPUs (AMD EPYC).", "Together these used 7.5 vCPU-hours."]}}